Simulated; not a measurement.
{"series": "Core levels of the products of the adsorption of O3 on Si₀.₅Ge₀.₅(100)", "what_changes": "how the surface is ended", "about": "These values are gathered from the members' own records, and the series may have further members that aren't given here. A pair of members is compared in the methods that have both. The methods disagree on it if two put it in opposite orders, each by more than any stated margin, and it's otherwise too close to tell if one is within that margin. Signs are counted likewise. A percentage is null where the mean size is within the margin. Agreement between methods doesn't show that they're right.", "quantities": [{"quantity": "O 1s binding energy from the clean face's vacuum level, in eV", "methods_and_checks": ["Plane-wave PAW DFT in VASP 6.6.1, as the difference of total energies with and without a core hole, corrected on a surface for the hole's periodic images. Each functional takes the same structure, which r²SCAN+rVV10 in our DFT code relaxed, mostly from a learned potential's proposal. Each element's binding energies are tied to one measured line, so the functionals' agreement on their size shows little, and it's their changes between members that test them. The runs have a frozen core, and on our test molecules r²SCAN's 2p shifts of Al, Si, P and S were on average 6 to 7% larger than all-electron PySCF's, by up to 0.6 eV, and some metals' were off by as large a share or more. A small shift whose initial- and final-state parts nearly cancel can be off by a larger one. A member with unlike atoms of an element gives the sort that its note names. Unless the quantity names an element, that atom can be of another element from one member to the next, as the one that binds comes first. Outside metals each face has its own zero, its vacuum level, so a change of binding energy between faces includes that of their potentials, and spectra wouldn't show it as it stands. Members can differ in their site and coverage, and their own records have the known errors."], "members": [{"member": "bare Si₀.₅Ge₀.₅(100), with buckled dimers (p(2×2))", "note": "1s of O, bonded to 2 Si of the surface", "r²SCAN": 536.09, "HSE06": 535.94, "PBEsol": 536.06}, {"member": "Si₀.₅Ge₀.₅(100)-(2×1), with one Cl on each dimer atom", "note": "1s of O, bonded to 2 Si of the surface; the mean of 1 at 537.13 and 1 at 537.24 in r²SCAN", "r²SCAN": 537.18, "HSE06": 537.13, "PBEsol": 537.14}, {"member": "Si₀.₅Ge₀.₅(100)-(2×1), with one H on each dimer atom", "note": "1s of O, bonded to 2 Si of the surface", "r²SCAN": 535.98, "HSE06": 535.87, "PBEsol": 536.02}, {"member": "Si₀.₅Ge₀.₅(100), with OH on each dimer's Si and H on its Ge, on alternate sides of the row", "note": "1s of O, bonded to 2 Si of the surface", "r²SCAN": 535.48, "HSE06": 535.41, "PBEsol": 535.5}], "agreement": {"margin": 0.1, "all methods": {"on_each_member's_sign": {"agree": 4, "disagree": 0}, "on_each_pair's_order": {"agree": 5, "disagree": 0, "too_close_to_tell": 1}}, "HSE06 against r²SCAN": {"on_each_member's_sign": {"agree": 4, "disagree": 0}, "on_each_pair's_order": {"agree": 5, "disagree": 0, "too_close_to_tell": 1}, "mean_difference": -0.095, "mean_absolute_difference_as_percent_of_the_mean_size": 0.0, "mean_absolute_difference_in_changes_between_members_as_percent_of_their_mean_size": 6.5}, "PBEsol against r²SCAN": {"on_each_member's_sign": {"agree": 4, "disagree": 0}, "on_each_pair's_order": {"agree": 5, "disagree": 0, "too_close_to_tell": 1}, "mean_difference": -0.0025, "mean_absolute_difference_as_percent_of_the_mean_size": 0.0, "mean_absolute_difference_in_changes_between_members_as_percent_of_their_mean_size": 5.6}}}, {"quantity": "shift from free O3's O bonded to O, in eV", "methods_and_checks": ["Plane-wave PAW DFT in VASP 6.6.1, as the difference of total energies with and without a core hole, corrected on a surface for the hole's periodic images. Each functional takes the same structure, which r²SCAN+rVV10 in our DFT code relaxed, mostly from a learned potential's proposal. Each element's binding energies are tied to one measured line, so the functionals' agreement on their size shows little, and it's their changes between members that test them. The runs have a frozen core, and on our test molecules r²SCAN's 2p shifts of Al, Si, P and S were on average 6 to 7% larger than all-electron PySCF's, by up to 0.6 eV, and some metals' were off by as large a share or more. A small shift whose initial- and final-state parts nearly cancel can be off by a larger one. A member with unlike atoms of an element gives the sort that its note names. Unless the quantity names an element, that atom can be of another element from one member to the next, as the one that binds comes first. Outside metals each face has its own zero, its vacuum level, so a change of binding energy between faces includes that of their potentials, and spectra wouldn't show it as it stands. Members can differ in their site and coverage, and their own records have the known errors."], "members": [{"member": "bare Si₀.₅Ge₀.₅(100), with buckled dimers (p(2×2))", "note": "1s of O, bonded to 2 Si of the surface; counted from free O3's O bonded to O", "r²SCAN": -5.66, "HSE06": -5.82, "PBEsol": -5.72}, {"member": "Si₀.₅Ge₀.₅(100)-(2×1), with one Cl on each dimer atom", "note": "1s of O, bonded to 2 Si of the surface; the mean of 1 at -4.62 and 1 at -4.51 in r²SCAN; counted from free O3's O bonded to O", "r²SCAN": -4.57, "HSE06": -4.62, "PBEsol": -4.63}, {"member": "Si₀.₅Ge₀.₅(100)-(2×1), with one H on each dimer atom", "note": "1s of O, bonded to 2 Si of the surface; counted from free O3's O bonded to O", "r²SCAN": -5.77, "HSE06": -5.88, "PBEsol": -5.75}, {"member": "Si₀.₅Ge₀.₅(100), with OH on each dimer's Si and H on its Ge, on alternate sides of the row", "note": "1s of O, bonded to 2 Si of the surface; counted from free O3's O bonded to O", "r²SCAN": -6.26, "HSE06": -6.34, "PBEsol": -6.27}], "agreement": {"margin": 0.1, "all methods": {"on_each_member's_sign": {"agree": 4, "disagree": 0}, "on_each_pair's_order": {"agree": 5, "disagree": 0, "too_close_to_tell": 1}}, "HSE06 against r²SCAN": {"on_each_member's_sign": {"agree": 4, "disagree": 0}, "on_each_pair's_order": {"agree": 5, "disagree": 0, "too_close_to_tell": 1}, "mean_difference": -0.1, "mean_absolute_difference_as_percent_of_the_mean_size": 1.8, "mean_absolute_difference_in_changes_between_members_as_percent_of_their_mean_size": 6.9}, "PBEsol against r²SCAN": {"on_each_member's_sign": {"agree": 4, "disagree": 0}, "on_each_pair's_order": {"agree": 5, "disagree": 0, "too_close_to_tell": 1}, "mean_difference": -0.0275, "mean_absolute_difference_as_percent_of_the_mean_size": 0.7, "mean_absolute_difference_in_changes_between_members_as_percent_of_their_mean_size": 5.6}}}, {"quantity": "shift from the substrate's own line, of a surface atom that the species has changed, in eV", "methods_and_checks": ["Plane-wave PAW DFT in VASP 6.6.1, as the difference of total energies with and without a core hole, corrected on a surface for the hole's periodic images. Each functional takes the same structure, which r²SCAN+rVV10 in our DFT code relaxed, mostly from a learned potential's proposal. Each element's binding energies are tied to one measured line, so the functionals' agreement on their size shows little, and it's their changes between members that test them. The runs have a frozen core, and on our test molecules r²SCAN's 2p shifts of Al, Si, P and S were on average 6 to 7% larger than all-electron PySCF's, by up to 0.6 eV, and some metals' were off by as large a share or more. A small shift whose initial- and final-state parts nearly cancel can be off by a larger one. A member with unlike atoms of an element gives the sort that its note names. Unless the quantity names an element, that atom can be of another element from one member to the next, as the one that binds comes first. Outside metals each face has its own zero, its vacuum level, so a change of binding energy between faces includes that of their potentials, and spectra wouldn't show it as it stands. Members can differ in their site and coverage, and their own records have the known errors."], "members": [{"member": "bare Si₀.₅Ge₀.₅(100), with buckled dimers (p(2×2))", "note": "2p3/2 of surface Si bonded to Si and Ge, and to 2 O of the species", "r²SCAN": 1.39, "HSE06": 1.36, "PBEsol": 1.22}, {"member": "Si₀.₅Ge₀.₅(100)-(2×1), with one Cl on each dimer atom", "note": "2p3/2 of surface Si bonded to Cl and Ge, and to 2 O of the species", "r²SCAN": 1.98, "HSE06": 1.92, "PBEsol": 1.75}, {"member": "Si₀.₅Ge₀.₅(100)-(2×1), with one H on each dimer atom", "note": "2p3/2 of surface Si bonded to H and Si, and to 2 O of the species", "r²SCAN": 1.81, "HSE06": 1.78, "PBEsol": 1.6}, {"member": "Si₀.₅Ge₀.₅(100), with OH on each dimer's Si and H on its Ge, on alternate sides of the row", "note": "2p3/2 of surface Si bonded to Si and Ge, and to 2 O of the species", "r²SCAN": 1.33, "HSE06": 1.28, "PBEsol": 1.17}], "agreement": {"margin": 0.1, "all methods": {"on_each_member's_sign": {"agree": 4, "disagree": 0}, "on_each_pair's_order": {"agree": 5, "disagree": 0, "too_close_to_tell": 1}}, "HSE06 against r²SCAN": {"on_each_member's_sign": {"agree": 4, "disagree": 0}, "on_each_pair's_order": {"agree": 5, "disagree": 0, "too_close_to_tell": 1}, "mean_difference": -0.0425, "mean_absolute_difference_as_percent_of_the_mean_size": 2.6, "mean_absolute_difference_in_changes_between_members_as_percent_of_their_mean_size": 4.6}, "PBEsol against r²SCAN": {"on_each_member's_sign": {"agree": 4, "disagree": 0}, "on_each_pair's_order": {"agree": 5, "disagree": 0, "too_close_to_tell": 1}, "mean_difference": -0.193, "mean_absolute_difference_as_percent_of_the_mean_size": 11.8, "mean_absolute_difference_in_changes_between_members_as_percent_of_their_mean_size": 10.5}}}]}